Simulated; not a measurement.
{"formula": "Ga0.109Al0.891As", "space_group": "F-43m", "property": "random alloy", "of": {"alloy": "Ga1-xAlxAs", "x": 0.891}, "method": {"name": "r²SCAN on a special quasirandom cell of 110 atoms, at 0 K and without the entropy of mixing; the gap is HSE06's without spin–orbit coupling, self-consistent on one k-point, plus what a dense mesh adds in the end members, and with degenerate band edges averaged", "program": "The DFT code, and icet 4.0 for the arrangement", "known_error": "In our tests on 14 alloys of tetrahedral semiconductors, the gap (with spin–orbit coupling, where that was calculated) was on average 0.2 eV narrower than the measured one (mostly at low temperature); outside the nitrides the bowing was on average 0.1 eV off, and usually too small; and six alloys' interaction parameters lay on average 0.03 eV from those fitted to phase diagrams, usually above."}, "notes": ["The gap with spin–orbit coupling is HSE06's, less the 0.10 eV that the coupling takes from the end members' gaps in r²SCAN, in proportion.", "The distances are means over each shared site's 4 nearest atoms.", "The formation energy is relative to fcc Al, α-Ga and black As (not its usual form).", "Our list of phases has no other structure of this formula, so none was compared."], "values": {"band_gap_eV": 2.08, "band_gap_with_spin_orbit_eV": 1.98, "gap_type": "indirect", "valence_top_at": "Γ", "conduction_bottom_at": "X", "least_direct_gap_eV": 2.64, "bowing_at_this_x_eV": 0.08, "end_members_gaps_in_this_structure_eV": {"GaAs": 1.36, "AlAs": 2.09}, "mixing_energy_meV_per_atom": 1.3, "interaction_parameter_eV_per_shared_site": 0.026, "formation_energy_eV_per_atom": -0.606, "density_g_per_cm3": 3.87, "volume_Å3_per_atom": 22.87, "volume_above_vegards_law_percent": 0.0, "mean_nearest_neighbour_distances_Å": {"Ga–As": 2.46, "Al–As": 2.46}}, "structure": {"cell": {"a": 5.677}, "sites": [[{"Ga": 0.109, "Al": 0.891}, "4a", 0, 0, 0], ["As", "4c", 0.25, 0.25, 0.25]], "relaxed_in": "r²SCAN", "starting_structure": "one between the relaxed GaAs and AlAs, both begun in the structure of GaAs, which is a measured one from the Crystallography Open Database"}, "ground_state": {"method": "r²SCAN", "program": "dft", "energy_above_hull_meV_per_atom": 1}, "notes_on_the_results": {"notes": ["The bowing is of the gap from Γ to X, which is 2.07 eV in GaAs and 2.09 in AlAs.", "The structure is the supercell's average, in GaAs's symmetry, and the atoms lie up to 0.01 Å from its sites. A learned potential took the relaxation's first steps, and DFT finished it."]}, "run_times": {"this_property": ["r²SCAN single point, 6 runs (2 atoms): from 1 s (9×9×9 k-mesh) to 4 s (440 k-points) on 4 vCPUs, summing to 17 s.", "r²SCAN relaxation, 2 runs (2 atoms): 2 s (6×6×6 k-mesh, 2 steps) and 4 s (7×7×7 k-mesh, 4 steps) on 4 vCPUs.", "r²SCAN relaxation (110 atoms, 2×2×2 k-mesh, 3 steps): 12 min on 16 vCPUs (AMD EPYC).", "r²SCAN single point with band energies, 8 runs (2 atoms): from 1 s (8×8×8 k-mesh, bands at 2 k-points) to 3 s (6×6×6 k-mesh, bands at 11 k-points) on 4 vCPUs, summing to 13 s.", "r²SCAN single point with band energies (110 atoms, 1 k-point, bands at 4 k-points): 4.9 min on 16 vCPUs (Intel Xeon).", "The learned potential PET-MAD, relaxations of the shaken end members, with the choice of their supercell (110 atoms): 42 s on 4 vCPUs (Intel Xeon).", "HSE06 single point with band energies, 4 runs (2 atoms, bands at 3 k-points): from 6 s (6×6×6 k-mesh) to 17 s (55 k-points) on 16 vCPUs, summing to 53 s.", "icet and the learned potential PET-MAD, search for a special quasirandom structure, and its relaxation to start DFT from (110 atoms): 26 s on 4 vCPUs (Intel Xeon).", "r²SCAN+SOC single point with band energies, 2 runs (2 atoms, 55 k-points, bands at 3 k-points): 7 to 10 s each on 4 vCPUs.", "HSE06 single point with unfolded bands (110 atoms, 1 k-point, bands at 2 k-points): 13 min on 32 vCPUs (AMD EPYC).", "Together these used 12 vCPU-hours.", "Its runs, timed or not, include those on its pure end members."]}}